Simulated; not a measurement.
{"formula": "La2Pd5Au12", "space_group": "R-3m", "property": "Mössbauer parameters", "of": {"nucleus": "197Au"}, "method": {"name": "r²SCAN", "program": "dft", "known_error": "Those of linear gold(I) were 11 to 38% too small, and those of square-planar gold(III) up to 1.9 mm/s off, most of all where the measured one is near zero."}, "notes": ["Spin–orbit coupling is left out, which can move the gradients at and beside Au. In our tests it moved some heavy elements' by next to nothing, and Bi's in Bi₂Se₃ by over half."], "structure": {"cell": {"a": 9.497, "c": 13.869}, "sites": [["La", "6c", 0, 0, 0.3167], ["Pd", "6c", 0, 0, 0.1029], ["Pd", "9d", 0.5, 0, 0.5], ["Au", "18f", 0.3005, 0, 0], ["Au", "18h", 0.1653, 0.8347, 0.485]], "relaxed_in": "r²SCAN", "starting_structure": "a calculated one from the Alexandria database"}, "values": {"sites": {"Au1": {"isomer_shift_mm_per_s": null, "quadrupole_splitting_mm_per_s": -2.15, "Vzz_1e21_V_per_m2": -19.9, "asymmetry": 0.33, "Vzz_axis": "at 22° to its shortest bond (to Pd)"}, "Au2": {"isomer_shift_mm_per_s": null, "quadrupole_splitting_mm_per_s": -2.45, "Vzz_1e21_V_per_m2": -21.4, "asymmetry": 0.71, "Vzz_axis": "at right angles to c"}}}, "ground_state": {"method": "r²SCAN", "program": "dft", "energy_above_hull_meV_per_atom": 30, "magnetic_order": "none"}, "notes_on_the_results": {"notes": ["The parameters are for atoms at rest. Velocities are for the γ ray of 77.3 keV. The splitting has the sign of eQVzz, for the ground level's tabulated quadrupole moment Q of +547 mb (Stone, IAEA, INDC(NDS)-0833, 2021). A site's number counts its element's sites in the structure's order.", "At Au1 the isomer shift comes out as +1.67 mm/s.", "At Au2 the isomer shift comes out as +1.37 mm/s.", "By Löwdin's projections in the DFT code, Au1's d orbitals hold 9.72 electrons, and dxy + dx²−y² − (dxz + dyz)/2 − dz² is +0.02, with z along the axis of Vzz; Au2's d orbitals hold 9.71 electrons, and dxy + dx²−y² − (dxz + dyz)/2 − dz² is +0.02, with z along the axis of Vzz. These counts move charge from anions to cations, so they compare only between sites with like neighbours, and to about 0.03 electron. A positive imbalance makes Vzz more positive, but uneven p orbitals, which aren't counted, often outweigh it.", "The isomer shift is against a source in Pt, from the density at the nucleus by a straight line that is fitted to the measured shifts of 12 sites. It misses those by nearly a fifth of their range, so the shift isn't given as a value."]}, "run_times": {"this_property": ["r²SCAN single point with electric field gradients (19 atoms, 9×9×9 k-mesh): 39 s on 16 vCPUs (Intel Xeon).", "r²SCAN single point with electric field gradients on a coarser k-mesh as a check (19 atoms, 7×7×7 k-mesh): 86 s on 4 vCPUs (Intel Xeon).", "r²SCAN single point (19 atoms, 7×7×7 k-mesh): 36 s on 16 vCPUs (Intel Xeon).", "Together these used 26 vCPU-minutes."]}}